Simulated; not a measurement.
{"formula": "ScInGeBr6", "space_group": "P312", "property": "electric field gradients and quadrupole couplings", "method": {"name": "r²SCAN+rVV10", "program": "dft", "known_error": "In our tests on 74 crystals, 83 quadrupole couplings of various elements lay typically 10% from the measured ones, and within 25% four times in five, though small ones can be far off."}, "notes": ["The gradients are for atoms at rest. Vzz is the tensor's principal value of largest size. A coupling is the size of eQVzz/h, for the isotope's tabulated quadrupole moment Q (Stone, IAEA, INDC(NDS)-0833, 2021).", "Spin–orbit coupling is left out, which can move the gradients at and beside In. In our tests it moved some heavy elements' by next to nothing, and Bi's in Bi₂Se₃ by over half.", "The remaining notes are on the crystal's structure and ground state.", "The gap of a halide in r²SCAN+rVV10 is typically 25 to 35% too narrow, by our tests."], "structure": {"cell": {"a": 7.046, "c": 6.833}, "sites": [["Sc", "1a", 0, 0, 0], ["In", "1d", "1/3", "2/3", 0.5], ["Ge", "1e", "2/3", "1/3", 0], ["Br", "6l", 0.3196, 0.0301, 0.2277]], "relaxed_in": "r²SCAN+rVV10", "starting_structure": "a calculated one from the Alexandria database"}, "values": {"sites": {"Sc": {"Vzz_1e21_V_per_m2": -0.23, "asymmetry": 0.0, "isotope": "45Sc", "quadrupole_coupling_size_MHz": 1.22, "highest_NQR_line_MHz": 0.262}, "In": {"Vzz_1e21_V_per_m2": -0.58, "asymmetry": 0.0, "isotope": "115In", "quadrupole_coupling_size_MHz": 10.9, "highest_NQR_line_MHz": 1.81}, "Ge": {"Vzz_1e21_V_per_m2": -0.041, "asymmetry": 0.0, "isotope": "73Ge", "quadrupole_coupling_size_MHz": 0.195, "highest_NQR_line_MHz": 0.033}, "Br": {"Vzz_1e21_V_per_m2": -15.5, "asymmetry": 0.31, "Vzz_axis": "at 84° to its shortest bond (to Sc)", "isotope": "79Br", "quadrupole_coupling_size_MHz": 116, "highest_NQR_line_MHz": 58.7}}}, "ground_state": {"method": "r²SCAN+rVV10", "program": "dft", "energy_above_hull_meV_per_atom": 121, "magnetic_order": "none"}, "notes_on_the_results": {"notes": ["By Löwdin's projections, Br's p orbital along the axis of Vzz holds 1.90 electrons, and the two across it 1.73 each on average. These counts move charge from anions to cations, so they compare only between sites with like neighbours, and to about 0.03 electron. In our tests an imbalance of under 0.2 electron followed the gradient poorly."]}, "run_times": {"this_property": ["r²SCAN+rVV10 single point with electric field gradients (9 atoms, 150 k-points): 14 s on 4 vCPUs (AMD EPYC).", "r²SCAN+rVV10 single point (9 atoms, 150 k-points): 15 s on 4 vCPUs (AMD EPYC).", "Together these used 1.9 vCPU-minutes."]}}